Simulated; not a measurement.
{"formula": "FePd2Au", "space_group": "R3m", "property": "magnetocrystalline anisotropy and orbital moments", "method": {"name": "r²SCAN with spin–orbit coupling, in the projected form, by second variation, summed by tetrahedra", "program": "dft", "known_error": "On 20 ferromagnetic metals in our tests, given their measured structures and orders, it had the measured easy direction for 16 and the anisotropy constant within a factor of two for 10, but another order can reverse its sign. r²SCAN has no unique form for spins that can tilt. On 60 random magnets with small cells, in the DFT code but with smearing, older PAW data and coarser k-meshes, the spin–orbit part in its multicollinear form, which we trust less, differed from the projected form's by a median of 21%, and had the other sign for 6. In the projected form, second variation came within 10% of self-consistent runs for 56 of the 58 of those that had both."}, "notes": ["These values belong to the calculated collinear order, which may well not be the real one, and another order would have others.", "With so heavy an element, second variation can be a third off a self-consistent result.", "The anisotropy is for 0 K, and includes the dipolar energy. We haven't tested the orbital moments against measurements.", "An element's sites are numbered as they come in the structure.", "The remaining notes are on the crystal's structure and ground state.", "r²SCAN puts the magnetic metals Cr, Fe and Co too low in energy beside many of their compounds, so one that has been made can seem unstable, most of all where that element is among its competing phases.", "r²SCAN can give a metal moments that are too large, or that the real one lacks, and can choose the wrong order."], "caution": "Some of these results are doubtful; see the notes after them.", "structure": {"cell": {"a": 2.79, "c": 26.87}, "sites": [["Fe", "3a", 0, 0, 0], ["Pd", "3a", 0, 0, 0.4095], ["Pd", "3a", 0, 0, 0.5905], ["Au", "3a", 0, 0, 0.1669]], "relaxed_in": "r²SCAN", "starting_structure": "a calculated one from the Alexandria database"}, "values": {"anisotropy_constant_MJ_per_m3": -0.14, "anisotropy_energy_meV_per_magnetic_atom": -0.054, "easy_plane_at_right_angles_to": "c", "direction_is_clear_of_the_k_point_error": false, "spin_magnetisation_T": 0.72, "orbital_moments_μB": {"spins along c": {"Fe": 0.074, "Pd1": 0.031, "Pd2": 0.03}, "spins along a": {"Fe": 0.057, "Pd1": 0.03, "Pd2": 0.029}}}, "ground_state": {"method": "r²SCAN", "program": "dft", "energy_above_hull_meV_per_atom": 70, "magnetic_order": "ferromagnetic", "kind_of_order_is_decided_in_this_method": false}, "notes_on_the_results": {"notes": ["Spin–orbit coupling is added to the collinear state by second variation. In r²SCAN the spin moments within atomic spheres are Fe 3.33, Pd1 0.27, Pd2 0.27 μB.", "The spins come out lying in the plane at right angles to c. Along c they cost 0.054 meV per magnetic atom more, so K = −0.143 MJ/m³, to within about 0.139 from the k-points and how they are summed. K is too near its error, so which direction is easier isn't settled.", "In meV per magnetic atom, the energy along a less that along c is made of +0.097 from spin–orbit coupling in second variation with smearing, −0.007 from removing the smearing and −0.144 from the dipolar fields between the atoms (without a sample's shape). Half the change in each element's spin–orbit energy is Fe +0.060, Pd +0.084, Au −0.008. That splits what two elements cause together equally between them, and would add up to the first part if second order were exact. Here the shares add up to +0.136, which is far from it, so they are at best a rough guide to which element causes the anisotropy.", "Orbital moments are means over a site's atoms, projected on orthogonalised (Löwdin) atomic orbitals, in second variation, and positive where parallel to the atom's spin.", "The anisotropy field 2|K|/M would be 0.50 T, but no field, magnetic hardness or energy product is given as a value, since K's sign isn't settled.", "The dipolar part is summed over the spin density of the run without spin–orbit coupling. It leaves out each atom's field on itself, taking an atom to be all the points that lie nearest to it. With touching spheres as the atoms, it would be −0.142 meV per magnetic atom, in place of −0.144.", "In its projected form, r²SCAN sees the spin density only along the direction that is being tested, so a tilt of the spins away from that direction has no exchange field.", "The finest k-mesh has 18,225 points. The directions' energies are summed on it by tetrahedra, which have no smearing but converge more slowly with the k-mesh. The density, the spin and orbital moments and the elements' shares have a Gaussian smearing of 0.1 eV. The PAW data and the cutoff, of 561 eV, are the defaults of the DFT code.", "The remaining notes are on the crystal's structure and ground state.", "The crystal lies 70 meV per atom above another structure of this formula, one from OQMD in space group P4/mmm.", "The magnetic order is undecided, since the lowest states are too close to rank with confidence."]}, "run_times": {"this_property": ["r²SCAN single point (4 atoms, 675 k-points, spin-polarised): 44 s on 4 vCPUs (Intel Xeon).", "NumPy and SciPy, dipolar sum over the spin density: 2 s on 4 vCPUs (Intel Xeon).", "r²SCAN single point with force-theorem magnetic anisotropy, continued from the converged state, 2 runs (4 atoms, 675 k-points, spin-polarised): 4.8 min (5,400-point k-mesh for the non-self-consistent bands) and 11 min (18,225-point k-mesh for the non-self-consistent bands) on 4 vCPUs (Intel Xeon).", "Together these used 65 vCPU-minutes."]}}